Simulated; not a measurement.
{"formula": "LaCu4Si2", "space_group": "Cmmm", "property": "optical response and colour of a metal", "method": {"name": "r²SCAN", "program": "dft", "known_error": "In our tests on 21 metals, its reflectance near 633 nm missed the measured one by 4 percentage points in the median, but by 19 to 28 in copper, TiN and AuAl₂, and in an earlier test by 38 in VN."}, "notes": ["The spectrum is that of independent particles, without local fields or spin–orbit coupling. The free electrons' damping isn't calculated, but taken as 0.1 eV. The transitions between bands are smeared by 0.1 eV, and their lifetimes, which would smooth peaks and dips, are left out.", "A reflectance is a flat surface's at normal incidence, and the colour is that of its mirror reflection in daylight. They and ε are means over polarisations. The film is free-standing and has that mean ε, and the sunlight is AM1.5G. The sphere is far smaller than the wavelength, and a value for a range is a mean over photon energy.", "r²SCAN puts the filled d bands of Cu too high, so any transitions from them begin too low, in a true metal by some tenths of an eV. r²SCAN misplaces the f levels of La, so the transitions from or to them are unreliable.", "The lowest plasmon is taken as the first energy at which ε₁ rises through zero with an ε₂ under 2, or under 5 if that zero is sharp. The strongest peak of energy loss can lie far higher. Over 8 eV ε₁ often grazes zero, so the plasmon can be many eV wide, and another zero could have counted. Its energy hasn't been tested against measurement."], "values": {"unscreened_plasma_energy_of_free_electrons_eV": 5.73, "least_unscreened_plasma_energy_over_polarisations_eV": 5.22, "polarisation_of_plasmon_and_onset": "along b", "lowest_plasmon_eV": 14.66, "interband_onset_eV": null, "reflectance_percent": {"450 nm": 49, "550 nm": 49, "633 nm": 51, "650 nm": 51}, "permittivity_at_633_nm": {"ε1": 0.14, "ε2": 14}, "interband_ε2": {"0.5 eV": 34, "0.75 eV": 23, "1 eV": 21, "1.25 eV": 18, "1.5 eV": 13, "2 eV": 14, "3 eV": 11, "5 eV": 7.9}, "colour_CIELAB": {"L*": 76, "a*": 1, "b*": 0, "C*": 1}, "sunlight_absorbed_by_an_opaque_piece_percent": 40, "daylight_through_a_10_nm_film_percent": 30, "width_of_hyperbolic_range_eV": 0.0, "absorption_of_a_small_sphere_in_water_um2_per_um3": {"400 to 700 nm": 19, "700 to 1350 nm": 6.9}, "mean_interband_ε2_from_800_to_2500_nm": 20}, "structure": {"cell": {"a": 4.138, "b": 12.614, "c": 4.156}, "sites": [["La", "2a", 0, 0, 0], ["Cu", "4i", 0, 0.3091, 0], ["Cu", "4j", 0, 0.1927, 0.5], ["Si", "4j", 0, 0.4003, 0.5]], "relaxed_in": "r²SCAN", "starting_structure": "a calculated one from the Alexandria database"}, "ground_state": {"method": "r²SCAN", "program": "dft", "energy_above_hull_meV_per_atom": 44, "magnetic_order": "none"}, "notes_on_the_results": {"notes": ["The free electrons' plasma energy is 5.73 eV (5.5 along a, 6.4 along b and 5.2 along c). The plasmon is given for light polarised along b, where the crystal conducts best. That polarisation's ε₁ first rises through zero at 4.15 eV, but with an ε₂ of 8.1 that is too damped to count as a plasmon. The lowest zero that is sharp, or has little loss, is the plasmon at 14.66 eV.", "Up to 8 eV, the mean ε₂ of the transitions between bands has a local peak of 15 at 2.4 eV. For light polarised along b, the ε₂ of the transitions between bands is already over 1 at 0.3 eV, the lowest energy that is looked at, so no onset is given. A clear window, in which it stays under 1 just above the plasmon, is looked for only where the plasmon lies under 5 eV.", "At 633 nm, by axis, ε is −0.70 + 13i along a, −6.1 + 12i along b and 7.3 + 17i along c. Depending on the polarisation, it reflects 48% along a, 58% along b and 47% along c, a contrast of 11 points.", "The absorption of a small sphere of it in water has no strong, clear peak between 0.5 and 5 eV, but rises to 56 μm² per μm³ by 5 eV. The sphere's plasmon needs ε₁ near −3.5 and a small ε₂.", "From 1.47 eV to 2.54 eV, ε₁ is negative for one polarisation and positive for another, and that is the widest of several such stretches. But to count as hyperbolic it has to be larger in size than ε₂ in both, and no such range is 0.05 eV wide. Within that stretch it comes nearest at 1.84 eV, where ε is −1.7 + 14i along a, −7.3 + 12i along b and 7.1 + 15i along c."]}, "run_times": {"this_property": ["r²SCAN single point with independent-particle optics (7 atoms, 576 k-points, 95 bands, k·p interpolation between the k-points): 1.7 min on 4 vCPUs (Intel Xeon)."]}}